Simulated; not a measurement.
{"formula": "Ag5Cu3F12", "space_group": "P-62m", "property": "magnetocrystalline anisotropy and orbital moments", "method": {"name": "r²SCAN with spin–orbit coupling, by second variation with a local stand-in for r²SCAN's exchange–correlation kernel in the spins' response", "program": "dft", "known_error": "On 20 ferromagnetic metals in our tests, given their measured structures and orders, it had the measured easy direction for 15 and the anisotropy constant within a factor of two for 10, but another order can reverse its sign."}, "notes": ["These values belong to the calculated collinear order, which may well not be the real one, and another order would have others.", "The finest k-mesh has 1,536 points, with 145 empty bands and a smearing of 0.1 eV.", "An element's sites are numbered as they come in the structure.", "The remaining notes are on the crystal's structure and ground state.", "r²SCAN+U can choose the wrong magnetic order, or give one to a crystal that really has none."], "caution": "The crystal's structure or ground state is in some doubt; see the notes after the results.", "values": {"anisotropy_constant_MJ_per_m3": null}, "structure": {"cell": {"a": 9.577, "c": 3.255}, "sites": [["Ag", "2c", "1/3", "2/3", 0], ["Ag", "3f", 0.2682, 0, 0], ["Cu", "3g", 0.655, 0, 0.5], ["F", "3f", 0.5223, 0, 0], ["F", "3f", 0.8076, 0, 0], ["F", "6k", 0.226, 0.782, 0.5]], "relaxed_in": "r²SCAN+U (U = 3 eV on Cu)", "starting_structure": "a calculated one from the Alexandria database"}, "ground_state": {"method": "r²SCAN+U", "program": "dft", "energy_above_hull_meV_per_atom": 13, "magnetic_order": "ferromagnetic", "kind_of_order_is_decided_in_this_method": false}, "notes_on_the_results": {"notes": ["None of the figures below is given as a value, since it is an oxide or a halide that comes out as a metal, which is often false and then spoils the anisotropy.", "Spin–orbit coupling is added to the collinear state by second variation. In r²SCAN the spin moments within atomic spheres are Ag1 0.05, Ag2 0.13, Cu 0.82, F1 0.08, F2 0.10, F3 0.08 μB. This calculation leaves out the U, so its moments and gap differ from the ground state's. The net spin moment gives μ₀M = 0.18 T.", "The easy axis comes out as c. Spins at right angles to it, along a, cost 0.121 meV per magnetic atom more, so K = 0.225 MJ/m³, to within about 0.040 from the k-points and their smearing.", "Orbital moments within atomic spheres, in second variation, with the spins along c and then along a, and positive where parallel to the atom's spin: Ag1 0.028 and 0.031; Ag2 0.136 and 0.038; Cu 0.071 and 0.053; F1 −0.003 and −0.002; F2 −0.011 and −0.002; F3 −0.003 and −0.002 μB.", "The remaining notes are on the crystal's structure and ground state.", "The magnetic order is undecided, since the lowest states are too close to rank with confidence.", "The crystal comes out as a metal with its U, which suits insulators: a U favours moments, and an order of charges or orbitals that would open a gap can be missed."]}, "run_times": {"this_property": ["r²SCAN single point with force-theorem magnetic anisotropy, 2 runs (20 atoms, 192 k-points, spin-polarised): 1.8 min and 4.8 min (1,536-point k-mesh for the non-self-consistent bands) on 16 vCPUs (AMD EPYC).", "pymatgen, Ewald sums of magnetic dipoles: 1 s on 4 vCPUs (AMD EPYC).", "Together these used 1.7 vCPU-hours."]}}